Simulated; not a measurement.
{"formula": "BaMnMo2O8", "space_group": "R-3", "property": "altermagnetism and spin splitting", "method": {"name": "r²SCAN+U (U = 1.7 eV on Mn and 2.7 eV on Mo)", "program": "dft", "known_error": "Its classing of a given order agreed with a second analysis for all 137 antiferromagnets in our tests, so it is as sure as the calculated order and structure."}, "notes": ["These values belong to the calculated collinear order, which may well not be the real one, and another order would have others.", "The remaining notes are on the crystal's structure and ground state.", "In our tests on oxides of divalent Mn or Ni, the gap in r²SCAN with a U was mostly too narrow, by up to 1.8 eV.", "r²SCAN+U can choose the wrong magnetic order, or give one to a crystal that really has none."], "values": {"is_altermagnet": false, "largest_spin_moment_within_a_sphere_μB": 4.23}, "structure": {"cell": {"a": 5.277, "c": 22.092}, "sites": [["Ba", "3a", 0, 0, 0], ["Mn", "3b", 0, 0, 0.5], ["Mo", "6c", 0, 0, 0.243], ["O", "6c", 0, 0, 0.3227], ["O", "18f", 0.0015, 0.3263, 0.2228]], "relaxed_in": "r²SCAN+U (U = 1.7 eV on Mn and 2.7 eV on Mo)", "starting_structure": "a calculated one from the Alexandria database"}, "ground_state": {"method": "r²SCAN+U", "program": "dft", "energy_above_hull_meV_per_atom": 81, "magnetic_order": "antiferromagnetic"}, "notes_on_the_results": {"notes": ["In the calculated order, spins are opposed in 2/3 of the Mn–Mn pairs at 5.28 Å. The real crystal's pattern can be another.", "It isn't an altermagnet, since a translation takes one spin's atoms to the other's, which makes the two spins' bands the same at every k-point. None of the orders that were searched is one."]}}